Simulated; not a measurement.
{"formula": "K3TcH8", "space_group": "I-42m", "property": "effective masses", "method": {"name": "r²SCAN without spin–orbit coupling or phonons, as the bare bands' conductivity masses, averaged over each edge's carriers at 300 K", "program": "The DFT code and BoltzTraP2 26.3.1", "known_error": "We have no test on bands as narrow as its holes', whose masses depend strongly on the functional, and whose real carriers often hop as small polarons, while in our tests the electrons' masses of 12 semiconductors were 8% off HSE06's."}, "notes": ["A carrier's mass is the harmonic mean over directions.", "The distance to the next band is the least at one k-point, among the states within 0.1 eV of the edge.", "Coordinates of k are in the reciprocal axes of the conventional cell.", "The remaining notes are on the crystal's structure and ground state.", "The gap in r²SCAN is typically 20 to 30% too narrow, by our tests."], "structure": {"cell": {"a": 6.256, "c": 8.01}, "sites": [["K", "2a", 0, 0, 0], ["K", "4d", 0, 0.5, 0.25], ["Tc", "2b", 0, 0, 0.5], ["H", "8i", 0.1077, 0.1077, 0.3275], ["H", "8i", 0.1898, 0.1898, 0.5516]], "relaxed_in": "r²SCAN", "starting_structure": "a calculated one from the Alexandria database"}, "values": {"electron_mass_mₑ": 1.5, "electron_masses_by_direction_mₑ": {"in the ab plane": 2.0, "along c": 0.97}, "electron_density_of_states_mass_mₑ": 1.5, "effective_density_of_conduction_states_at_300_K_per_cm3": 4.6e+19, "conduction_bottom_at": "zone-boundary point k = (0, 0, 1)", "distance_to_the_next_conduction_band_eV": 1.09, "hole_mass_mₑ": 14, "hole_masses_by_direction_mₑ": {"in the ab plane": 10, "along c": 45}, "hole_density_of_states_mass_mₑ": 20, "effective_density_of_valence_states_at_300_K_per_cm3": 2.3e+21, "valence_top_at": "zone-boundary point k = (0.5, 0.5, 0.5)", "distance_to_the_next_valence_band_eV": 2.33}, "ground_state": {"method": "r²SCAN", "program": "dft", "energy_above_hull_meV_per_atom": 0, "magnetic_order": "none"}, "run_times": {"this_property": ["r²SCAN single point with band energies, 2 runs (12 atoms, 75 k-points): 12 s (bands at 40 k-points) and 13 s (bands at 61 k-points) on 4 vCPUs (Intel Xeon).", "r²SCAN single point with band energies, 3 runs (12 atoms, 75 k-points): from 10 s (bands at 208 k-points) to 14 s (bands at 320 k-points) on 16 vCPUs (Intel Xeon), summing to 38 s.", "BoltzTraP2, band interpolation and Boltzmann transport (12 atoms, 2 bands, 269 irreducible k-points): 4 s on 4 vCPUs (AMD EPYC).", "Together these used 12 vCPU-minutes."]}}